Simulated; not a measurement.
{"formula": "ZrPd7Al2", "space_group": "I4/mmm", "property": "optical response and colour of a metal", "method": {"name": "r²SCAN", "program": "dft", "known_error": "In our tests on 21 metals, its reflectance near 633 nm missed the measured one by 4 percentage points in the median, but by 19 to 28 in copper, TiN and AuAl₂, and in an earlier test by 38 in VN."}, "notes": ["The spectrum is that of independent particles, without local fields or spin–orbit coupling. The free electrons' damping isn't calculated, but taken as 0.1 eV. The transitions between bands are smeared by 0.1 eV, and their lifetimes, which would smooth peaks and dips, are left out.", "A reflectance is a flat surface's at normal incidence, and the colour is that of its mirror reflection in daylight. They and ε are means over polarisations. The film is free-standing and has that mean ε, and the sunlight is AM1.5G. The sphere is far smaller than the wavelength, and a value for a range is a mean over photon energy.", "The lowest plasmon is taken as the first energy at which ε₁ rises through zero with an ε₂ under 2, or under 5 if that zero is sharp. The strongest peak of energy loss can lie far higher. Over 8 eV ε₁ often grazes zero, so the plasmon can be many eV wide, and another zero could have counted. Its energy hasn't been tested against measurement."], "values": {"unscreened_plasma_energy_of_free_electrons_eV": 3.46, "least_unscreened_plasma_energy_over_polarisations_eV": 2.19, "polarisation_of_plasmon_and_onset": "across c", "lowest_plasmon_eV": 8.94, "interband_onset_eV": null, "reflectance_percent": {"450 nm": 58, "550 nm": 63, "633 nm": 59, "650 nm": 59}, "permittivity_at_633_nm": {"ε1": 4.2, "ε2": 32}, "interband_ε2": {"0.5 eV": 25, "0.75 eV": 22, "1 eV": 26, "1.25 eV": 19, "1.5 eV": 41, "2 eV": 32, "3 eV": 14, "5 eV": 7.3}, "colour_CIELAB": {"L*": 83, "a*": -3, "b*": 3, "C*": 4}, "sunlight_absorbed_by_an_opaque_piece_percent": 42, "daylight_through_a_10_nm_film_percent": 14, "width_of_hyperbolic_range_eV": 0.0, "absorption_of_a_small_sphere_in_water_um2_per_um3": {"400 to 700 nm": 12, "700 to 1350 nm": 3.1}, "mean_interband_ε2_from_800_to_2500_nm": 26}, "structure": {"cell": {"a": 4.037, "c": 19.684}, "sites": [["Zr", "2a", 0, 0, 0], ["Pd", "2b", 0, 0, 0.5], ["Pd", "4d", 0, 0.5, 0.25], ["Pd", "8g", 0, 0.5, 0.1003], ["Al", "4e", 0, 0, 0.3247]], "relaxed_in": "r²SCAN", "starting_structure": "a calculated one from the Alexandria database"}, "ground_state": {"method": "r²SCAN", "program": "dft", "energy_above_hull_meV_per_atom": 89, "magnetic_order": "none"}, "notes_on_the_results": {"notes": ["The free electrons' plasma energy is 3.46 eV (3.9 across c and 2.2 along c). The plasmon is given for light polarised across c, where the crystal conducts best. That polarisation's ε₁ first rises through zero at 0.72 eV, but with an ε₂ of 20 that is too damped to count as a plasmon. The lowest zero that is sharp, or has little loss, is the plasmon at 8.94 eV.", "Up to 8 eV, the mean ε₂ of the transitions between bands has a local peak of 42 at 1.6 eV. For light polarised across c, the ε₂ of the transitions between bands is already over 1 at 0.3 eV, the lowest energy that is looked at, so no onset is given. A clear window, in which it stays under 1 just above the plasmon, is looked for only where the plasmon lies under 5 eV.", "The absorption of a small sphere of it in water has no strong, clear peak between 0.5 and 5 eV, but rises to 74 μm² per μm³ by 5 eV. The sphere's plasmon needs ε₁ near −3.5 and a small ε₂.", "From 0.3 eV, the lowest energy that is looked at, to 0.72 eV, ε₁ is negative for one polarisation and positive for another, and that is the widest of several such stretches. But to count as hyperbolic it has to be larger in size than ε₂ in both, and no such range is 0.05 eV wide. Within that stretch it comes nearest at 0.50 eV, where ε is −34 + 33i across c and 29 + 37i along c."]}, "run_times": {"this_property": ["r²SCAN single point with independent-particle optics (10 atoms, 512 k-points, 162 bands, k·p interpolation between the k-points): 74 s on 4 vCPUs (AMD EPYC)."]}}